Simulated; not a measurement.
{"formula": "Ni3Si", "space_group": "Pm-3m", "property": "the elastic constants, and the bulk, shear and Young's moduli", "method": {"name": "small strains, starting from the crystal as relaxed in revPBE", "program": "our DFT code", "run_in": "revPBE", "as_run": ["Our DFT code strained the relaxed crystal, in revPBE."], "in_general": "The cell is strained slightly along each independent direction, its atoms are relaxed, and the elastic constants are read from the stresses, in the ground state's own method and magnetic order. The moduli are Hill's means for a dense polycrystal at 0 K. They say how a perfect crystal gives at first, and nothing of when it yields or breaks. Our DFT code, VASP or ABINIT gives the forces and stresses, and our own scripts fit the constants to them. Outside our DFT code they also relax the atoms, and they correct VASP's stress for its cutoff."}, "notes": ["Our DFT code strained the relaxed crystal, in revPBE."], "values": {"bulk_modulus_in_GPa": 203, "shear_modulus_in_GPa": 99, "Young's_modulus_in_GPa": 256}, "structure": {"cell": {"a": 3.526}, "sites": [["Ni", "3c", 0, 0.5, 0.5], ["Si", "1a", 0, 0, 0]], "relaxed_in": "revPBE", "starting_structure": "a calculated one from the Materials Project"}, "notes_on_the_results": {"notes": ["Elastic constants in GPa (atoms relaxed under strains of about 2%): C₁₁ = 296, C₁₂ = 156, C₄₄ = 126.", "A polycrystal, by Hill's mean: bulk modulus 203 GPa, shear modulus 99.5 GPa, Young's modulus 256 GPa, Poisson's ratio 0.29."]}, "run_times": {"this_calculation": ["Our DFT code, revPBE relaxation in a fixed cell for the elastic constants, 2 runs (4 atoms, 21×21×21 k-mesh, 1 step): 8 to 11 s each on 16 vCPUs."]}}